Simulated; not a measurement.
{"formula": "In3ThI7", "space_group": "Cm", "property": "Bader charges", "method": {"name": "r²SCAN+rVV10, with Bader's analysis of the density", "program": "our DFT code", "known_error": "In our tests on over 100 crystals, our DFT code's and VASP's mean charges of an element differed by 0.01 e in the median, and by about 0.3 e at most, in perchlorates, where our DFT code's match a calculation with all the electrons."}, "notes": ["A Bader charge is not an oxidation state: in a salt it's usually smaller, and in an alloy it also counts how the atoms share the space.", "Our own script averages the atoms' charges, and gives any maximum of the density on a bond between two like atoms of a non-metal or metalloid to those atoms.", "The values leave out spin–orbit coupling.", "The remaining notes are on the crystal's structure and ground state.", "The gap of a halide in r²SCAN+rVV10 is typically 25 to 35% too narrow, by our tests."], "caution": "The crystal's structure or ground state is in some doubt; see the notes after the results.", "values": {"mean_charges_e": {"In": 0.65, "Th": 2.23, "I": -0.6}, "mean_basin_volumes_Å3": {"In": 32.8, "Th": 23.3, "I": 48.6}}, "structure": {"cell": {"a": 12.108, "b": 10.02, "c": 9.83, "beta": 128.29}, "sites": [["In", "2a", 0, 0, 0], ["In", "4b", 0.0258, 0.3172, 0.3909], ["Th", "2a", 0.4203, 0, 0.8248], ["I", "2a", 0.0939, 0, 0.4619], ["I", "2a", 0.2624, 0, -0.0257], ["I", "2a", 0.6527, 0, 0.7852], ["I", "4b", 0.1299, 0.3099, 0.149], ["I", "4b", 0.3722, 0.2855, 0.6591]], "relaxed_in": "r²SCAN+rVV10", "starting_structure": "a calculated one from the Alexandria database"}, "ground_state": {"method": "r²SCAN+rVV10", "program": "our DFT code", "energy_above_hull_meV_per_atom": 55, "magnetic_order": "none"}, "notes_on_the_results": {"notes": ["The remaining notes are on the crystal's structure and ground state.", "The crystal's relaxation moved far from the starting structure."]}, "run_times": {"this_property": ["Our DFT code, r²SCAN+rVV10 single point with Bader charges (11 atoms, 80 k-points): 18 s on 16 vCPUs (AMD EPYC)."]}}